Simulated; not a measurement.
{"material": "amorphous Al₅₀Si₅₀ oxynitride with 35% N", "nominal_atomic_percent": {"Al": 20.09, "N": 20.94, "O": 38.89, "Si": 20.09}, "how_its_cells_were_made": "The learned potential PET-MAD-S 1.6 cooled 6 melts of about 102 atoms (starting temperature 3800 to 4300 K) at 84 to 94 K/ps, with its pressure corrected to DFT's, to 45% of their starting temperature, and then to 300 K in a few ps. VASP, in r²SCAN+rVV10 without spin, then relaxed each glass's atoms and volume at 0 K. Springs kept the hot anions from pairing. So fast a quench leaves more disorder than a real glass has, and the composition may really crystallise or unmix.", "cell": "Number 3 of 6. One cell's values scatter about the glass's.", "atoms_in_the_cell": {"Al": 21, "N": 21, "O": 40, "Si": 20}, "structure": {"method": "A learned potential's quench, last relaxed in r²SCAN+rVV10 by our DFT code.", "cubic_cell_side_angstrom": 10.461, "positions_angstrom": {"Al": [[2.28, 7.31, 0.88], [10.07, 5.55, 3.91], [1.44, 3.61, 5.25], [3.85, 0.04, 7.47], [6.61, 2.62, 2.37], [2.18, 4.87, 2.4], [7.02, 4.28, 10.21], [3.15, 10.11, 1.85], [7.92, 6.75, 8.8], [3.96, 7.44, 3.33], [9.11, 9.36, 8.52], [0.83, 7.1, 8.61], [6.44, 9.78, 7.97], [5.6, 10.03, 4.88], [3.91, 8.54, 9.7], [9.61, 4.44, 9.09], [0.39, 1.52, 8.5], [7.64, 8.07, 5.69], [1.41, 1.95, 0.81], [2.72, 6.47, 6.2], [9.21, 3.24, 1.81]], "N": [[8.49, 5.57, 10.19], [5.97, 5.87, 8.84], [1.1, 9.5, 5.06], [0.12, 7.41, 4.08], [10.37, 1.85, 1.9], [6.87, 2.86, 8.86], [7.96, 8.14, 3.84], [2.48, 8.42, 2.42], [3.74, 5.76, 2.66], [8.14, 2.74, 6.22], [1.16, 7.18, 6.82], [5.24, 8.7, 3.66], [1.58, 2.7, 9.46], [5.48, 4.71, 0.65], [1.75, 1.82, 4.91], [3.22, 4.69, 9.49], [2.03, 0.29, 0.66], [1.99, 8.27, 9.74], [9.53, 0.85, 4.52], [10.39, 10.37, 9.32], [1.18, 5.86, 1.03]], "O": [[5.45, 4.52, 6.44], [4.24, 6.75, 6.91], [5.4, 0.91, 7.73], [4.02, 6.99, 0.09], [4.33, 2.13, 9.81], [7.47, 8.55, 8.71], [4.69, 9.12, 8.29], [8.7, 5.06, 7.67], [2.18, 3.5, 1.31], [9.45, 7.31, 1.59], [6.98, 6.72, 6.58], [6.23, 6.54, 2.45], [6.92, 9.01, 1.48], [2.78, 7.4, 4.69], [6.47, 9.29, 6.22], [2.82, 4.65, 5.85], [0.21, 0.98, 6.89], [8.82, 5.25, 5.02], [3.54, 0.69, 3.18], [3.56, 2.79, 7.44], [9.65, 7.63, 8.83], [8.13, 2.59, 3.36], [4.48, 9.56, 0.72], [9.95, 9.61, 2.46], [9.37, 4.95, 2.39], [4.24, 2.64, 4.95], [9.45, 2.67, 8.59], [1.13, 4.63, 3.83], [5.98, 1.06, 1.9], [7.66, 3.15, 1.02], [9.22, 8.6, 6.4], [2.42, 0.15, 8.41], [8.01, 0.46, 7.87], [10.26, 4.0, 0.33], [5.77, 3.92, 3.13], [6.7, 0.92, 4.64], [3.97, 0.13, 5.66], [0.73, 5.33, 8.99], [0.14, 3.89, 6.3], [6.34, 0.31, 9.91]], "Si": [[3.21, 3.04, 9.03], [9.74, 5.78, 0.97], [8.05, 2.12, 7.85], [4.66, 5.56, 9.94], [3.32, 1.32, 4.62], [0.22, 8.16, 5.85], [1.5, 9.96, 9.72], [5.65, 6.0, 7.17], [9.89, 0.68, 2.89], [5.74, 1.69, 9.15], [9.02, 4.27, 6.27], [8.06, 1.77, 4.8], [6.58, 8.08, 2.84], [9.38, 8.15, 2.96], [5.3, 5.17, 2.24], [1.65, 8.34, 3.9], [4.14, 3.66, 6.18], [1.54, 4.45, 10.28], [0.56, 0.67, 5.4], [5.99, 10.24, 0.96]]}}, "density": {"method": "The volume that VASP's r²SCAN+rVV10 gave after the learned potential's quench.", "known_error": "It was 4% from the measured density (root mean square) in 45 oxide glasses and dense films.", "g_per_cm3": 2.99}, "thermal_conductivity": {"method": "Calculated by the harmonic theory of Allen and Feldman, in r²SCAN+rVV10 without spin, by our plane-wave PAW DFT code. That relaxed the cell's atoms again at its volume, to 0.003 eV/Å, and found its force constants by perturbation theory, at 500 eV and Γ. They were interpolated to 4×4×4 wavevectors, with the long-ranged forces of the Born charges. A mode's diffusivity sums its couplings to the others by the heat flux, and we gave that sum's delta function a Gaussian's standard deviation of 1.6 meV, which is four spacings of the lower half of the modes. The modes have Bose–Einstein statistics, and the structure is frozen at every temperature. Anharmonicity, the long free paths of sound waves, any electrons' heat and a film's interfaces are left out.", "known_error": "It usually reads low, and it failed its check on films. For about 55 bulk oxide glasses at room temperature, it gave a median 0.8 of the measured value, and 0.65 to 1.1 for eight in ten. About a quarter of those were measured as diffusivities, which we multiplied by our own heat capacities. For 19 oxide and nitride films the median was 0.8 too, but that range was 0.5 to 1.6, and it predicted the changes between one laboratory's films no better than assuming none. In–Zn and In–Ga–Zn oxides read 0.45 to 0.75, and no oxide of Hf or Zr could be checked. Other temperatures are nearly unchecked, and the cold values can be much lower still, as Si₃N₄'s was at 100 K.", "cautions": ["Some of these results are doubtful; see the notes after them."], "at_300_k_w_per_m_k": 1.34, "along_x_y_and_z_at_300_k_w_per_m_k": [1.38, 1.42, 1.23], "by_temperature_w_per_m_k": {"100 K": 0.546, "150 K": 0.842, "200 K": 1.06, "250 K": 1.22, "300 K": 1.34, "400 K": 1.5, "500 K": 1.6, "600 K": 1.66}, "notes_on_the_results": {"cautions": ["In this cell, halving or doubling the Gaussian changes the value at 100 K by 10%."]}}, "dielectric_response": {"method": "Perturbation theory in r²SCAN+rVV10 by our DFT code, on a shifted 2×2×2 mesh, with the ions' part from the harmonic modes at Γ. One soft mode can dominate that part in a cell.", "known_error": "These weren't themselves checked against measurements. In 356 oxide cells both constants were a median 2% above those of a method in VASP, whose static constant erred by about 25% against measured oxides. That one was 1.6 to 1.8 times too high for five of nine films with much La or Zr, and only 0.4 to 0.6 of the four highest measured constants, those of Nb₂O₅, SrTa₂O₆, LaLuO₃ and a bismuth borate.", "electronic_dielectric_constant": 3.14, "static_dielectric_constant": 8.26, "mean_born_charges_e": {"Al": 2.81, "N": -2.21, "O": -1.9, "Si": 3.17}}, "run_times": ["r²SCAN+rVV10 relaxation, perturbation theory with a field and Allen–Feldman sums in our DFT code (102 atoms): 362 s on 16 vCPUs (AMD EPYC)."]}